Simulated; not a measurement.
{"series": "Guests put into the same voids of amorphous WSi₂, in which only the guest changes", "guest": "Pd", "host": "amorphous WSi₂", "what": "One extra Pd atom, put in turn into each cell's roomiest void and the roomiest that lies 4.5 Å or more from that, and the lowest way that was found out of the place in which it comes to rest. That can be the site of a host atom, which it has pushed away. These are single hops, often uphill or with neighbours moving too, and not a path across the film.", "method": "Plane-wave PAW DFT in our DFT code, in neutral cells at the host's own lattice, with a Gaussian smearing of 0.1 eV and no vibrational terms. r²SCAN relaxed the atoms to about 0.025 eV/Å, and ran climbing-image elastic bands to 0.06, at the one k-point (¼, ¼, ¼) and without the program's default test that a top has only one unstable direction. Its energies are single points with a search for lower electronic states, on a shifted 2×2×2 mesh, with a smooth cutoff centred on 510 eV, and are extrapolated to no smearing. PBEsol and RPBE have the same structures, scaled to the host's volume in that functional, with no relaxation or search of their own, so a very low barrier can come out negative. They start from r²SCAN's state, or for a foreign guest from V to Ni afresh, with a moment on it.", "search": "The learned potential PET-MAD-S 1.6 let the guest fall, up to six times, to any lower state that it found within 2 Å or behind a barrier under 0.3 eV. It then pulled it in up to 16 directions until it rested in a well 2 Å or more away, and relaxed up to six of those paths. r²SCAN ran up to four of the lowest. From r²SCAN's start, another learned potential then made bands to up to 32 points around the guest, and r²SCAN ran up to three of the lowest. Where r²SCAN met a lower start, both searches proposed again from there, for up to six rounds in all. r²SCAN's lowest band from the last start that moves the guest 1.8 Å or more is given, with any that ends in a well preferred. In 1 of the voids a like guest's result pointed to a much lower path or site, so its path, or its whole structure with this guest in its place, was tried too, with more rounds from any lower start. ", "definitions": "The solution energy is the cell's with the guest, less the host's and that of an atom of the guest's element. Where the host relaxed to a lower state once the guest was taken out, that state is the reference (host_settled_by_eV). The barrier is the path's top over its start, and the top over the element is the sum of those two. Any settling of the glass along the path counts in its top and end. Where the guest's resting place includes the chief moves of a still lower state, which the same cell reached once a guest was taken out in another run, that one is the reference (host_settled_in_another_run_by_eV). An element's reference is its crystal, relaxed in each functional: face-centred cubic Pd (μB an atom: 0.4 in r²SCAN, 0.2 in PBEsol, 0.4 in RPBE, though the real metal is no magnet). A rate is (kT/h) exp(−barrier/kT), with that prefactor assumed, for a guest that is already at the start. It ignores the hop back, and so is no rate of diffusion. Neighbours lie within 0.45 Å of the sum of the two covalent radii. Charges and volumes are Bader's, and are null where the program warned of unstable basins at or beside the guest, and for Be, whose charges proved erratic. Moments are Hirshfeld's, and in a host that is otherwise no magnet a small one on the cell alone may be an artefact. atoms_near lists those within 3.6 Å of the guest, by their x, y and z from it in Å. band is at the one k-point, and gives each image's distance of the guest from its start in Å, and its energy in eV. Of the other bands, an unfinished one was usually stopped as too high, so its top is no saddle, and one to no well ends under 0.05 eV below its top. band's_warnings are the program's own codes. estimated_change_at_a_relaxed_volume_eV comes from the pressures and the bulk modulus, and isn't included in any value.", "lab_check": "This missed its check. It rests on three loose measurements of Cu's activation energy, with a mark of 25% on average. The last probably includes the energy of solution, and our mean top over the element is 58% under it. We found no value that we could use for amorphous Ta–N, Ta–Si–N, Ti–Si–N, W–N or a carbide. In 32 scored cases in metallic glasses the same barrier was on average 53% off, and too low in all. So these single hops' barriers and rates shouldn't be taken for those of long-range diffusion. No solution energy was checked.", "known_errors": "Sites differ, so in nitrides and carbides a case's mean solution energy has a standard error of about 0.24 eV (34% of its typical size), and its mean barrier one of 0.23 eV (18%). In other hosts those are 0.16 eV (26%) and 0.18 eV (16%). A missed path leaves a barrier too high, and a missed site leaves a solution energy too high and usually its barrier too low. A settling of the glass that no run exposed counts as binding, and leaves a solution energy too low. The later rounds of the search lowered the first round's top by over 0.1 eV in 161 of 791 voids. In 5% of hops the motion across the top is chiefly the host's, so the barrier of the guest's own step may differ. In 15 cases, a search twice as hard from another seed moved 90 solution energies by a mean of 0.24 eV (31% of their mean size): 22 down and 14 up by over 0.1 eV, and at worst by 2.0. It moved 88 barriers by a mean of 0.29 eV (22% of their mean size): 22 down and 24 up by over 0.1 eV, and at worst by 2.5. It moved those 15 cases' mean barriers by a mean of 0.16 eV (12% of their mean size). Going from the one k-point to the mesh moved 1309 barriers of voids and vacancies by a mean of 0.05 eV (5% of their mean size), and a 3×3×3 mesh then moved 16 voids' barriers by a mean of 0.02 eV (1% of their mean size). VASP's r²SCAN, on the same structures, differed from 23 barriers by a mean of 0.005 eV (0.5% of their mean size). The test of a top's order left 13 voids' barriers unchanged, 12 of them in metallic glasses. Three more, in trial cells of nitrides, gave no comparison, as the repeat found a lower start. No larger cell was tried.", "the_host": {"cells": "3 periodic cells with no surface, chosen from four or five for a low energy and no strong Bragg peak, though so small a cell can be partly ordered or demixed. Learned potentials quenched them from the melt (NEP89, under 1 GPa, at about 2 and 10 K/ps). The learned PET-MAD-S 1.6 annealed each briefly and kept whichever of 580 or more local disturbances, swaps of unlike atoms among them, lowered it, and r²SCAN relaxed it to about zero stress. Such a glass can still settle further, and a deposited film can be more porous, less pure or crystalline.", "atoms_in_a_cell": {"Si": 72, "W": 36}, "in_r²SCAN_without_spin": {"density_g_cm3": 9.02, "one_cell's_rough_bulk_modulus_GPa": 180, "states_at_the_Fermi_level_per_eV_and_atom": 0.32, "mean_Bader_charges_e": {"Si": -0.1, "W": 0.2}}}, "over_the_voids": {"solution_energy_eV": {"count": 6, "mean": {"r²SCAN": -1.08, "PBEsol": -1.33, "RPBE": -1.06}, "r²SCAN's_range": [-1.71, -0.29], "r²SCAN's_standard_error": 0.21, "methods'_agreement_beyond_0.05_eV": {"on_each_member's_sign": {"agree": 6, "disagree": 0}, "on_each_pair's_order": {"agree": 14, "disagree": 1}}}, "barrier_eV": {"count": 6, "mean": {"r²SCAN": 0.99, "PBEsol": 1.09, "RPBE": 0.89}, "r²SCAN's_range": [0.43, 1.45], "r²SCAN's_standard_error": 0.16, "methods'_agreement_beyond_0.05_eV": {"on_each_member's_sign": {"agree": 6, "disagree": 0}, "on_each_pair's_order": {"agree": 13, "disagree": 0, "too_close_to_tell": 2}}}, "top_over_the_element_eV": {"count": 6, "mean": {"r²SCAN": -0.09, "PBEsol": -0.25, "RPBE": -0.17}, "r²SCAN's_range": [0.55], "r²SCAN's_standard_error": 0.17, "methods'_agreement_beyond_0.05_eV": {"on_each_member's_sign": {"agree": 4, "disagree": 1, "too_close_to_tell": 1}, "on_each_pair's_order": {"agree": 10, "disagree": 3, "too_close_to_tell": 2}}}}, "voids": [{"cell": 1, "solution_energy_eV": {"r²SCAN": -0.29, "PBEsol": -0.57, "RPBE": -0.35}, "barrier_eV": {"r²SCAN": 0.84, "PBEsol": 1.13, "RPBE": 0.84}, "top_over_the_element_eV": {"r²SCAN": 0.55, "PBEsol": 0.56, "RPBE": 0.49}, "end_over_start_eV": {"r²SCAN": 0.04, "PBEsol": 0.11, "RPBE": 0.08}, "log10_of_the_hop's_rate_per_s": {"100 °C": {"r²SCAN": 1.5, "PBEsol": -2.4, "RPBE": 1.6, "spread": 4.0}, "400 °C": {"r²SCAN": 6.8, "PBEsol": 4.7, "RPBE": 6.9, "spread": 2.2}}, "host_settled_by_eV": {"r²SCAN": 0.21}, "in_r²SCAN": {"start's_distance_from_the_void_Å": 0.7, "at_the_start": {"neighbours": {"Si": {"count": 6, "shortest_Å": 2.36, "mean_Å": 2.51}, "W": {"count": 4, "shortest_Å": 2.91, "mean_Å": 3.05}}, "charge_e": -0.64, "volume_Å³": 16.1, "moment_μB": 0.0, "atoms_near": "Si -2.13 0.23 -0.99; Si 1.26 -1.24 1.64; Si 1.20 0.34 -2.10; Si 0.74 2.34 0.03; Si 0.60 -2.59 -0.30; Si -2.05 -1.27 1.21; W 2.07 1.06 1.75; Si -0.44 1.60 2.50; W 2.78 -1.05 -0.46; W -0.78 2.18 -2.01; W -1.82 -2.24 -1.42; Si -1.62 2.76 0.45; Si -0.12 -1.29 -3.09"}, "host_atoms_displaced_over_1_Å_at_the_start": {"Si": 1}, "rise_in_the_cell's_pressure_on_insertion_GPa": 0.86, "estimated_change_at_a_relaxed_volume_eV": {"solution_energy": -0.04, "barrier": -0.16}, "at_the_top": {"neighbours": {"Si": {"count": 5, "shortest_Å": 2.24, "mean_Å": 2.49}, "W": {"count": 3, "shortest_Å": 2.67, "mean_Å": 2.95}}, "charge_e": -0.84, "volume_Å³": 17.8, "moment_μB": 0.0}, "moving_most_across_the_top": "the guest", "at_the_end": {"neighbours": {"Si": {"count": 6, "shortest_Å": 2.31, "mean_Å": 2.49}, "W": {"count": 4, "shortest_Å": 2.88, "mean_Å": 2.96}}, "charge_e": -0.99, "volume_Å³": 17.3, "moment_μB": 0.0}, "jump_Å": 2.25, "neighbours_left_behind": 6, "other_atoms_that_moved_over_1_Å": ["Si 2.3"], "band": [[0.0, 0.0], [0.8, 0.13], [0.8, 0.13], [1.7, 0.8], [2.3, 0.61], [2.3, 0.18], [2.2, 0.02]], "other_bands'_tops_eV": ["1.41", "1.55", "0.96 (to no well)", "1.74 (unfinished)", "1.18 (unfinished)"], "proposed_paths_that_gave_no_band": 1, "moved_with_spin": false, "rise_in_the_cell's_pressure_from_start_to_top_GPa": 1.52}}, {"cell": 1, "solution_energy_eV": {"r²SCAN": -1.23, "PBEsol": -1.47, "RPBE": -1.2}, "barrier_eV": {"PBEsol": 1.15, "RPBE": 0.99}, "top_over_the_element_eV": {"r²SCAN": 0.02, "PBEsol": -0.32, "RPBE": -0.21}, "end_over_start_eV": {"r²SCAN": 1.14, "PBEsol": 1.05, "RPBE": 0.94}, "log10_of_the_hop's_rate_per_s": {"100 °C": {"r²SCAN": -4.0, "PBEsol": -2.6, "RPBE": -0.5, "spread": 3.5}, "400 °C": {"r²SCAN": 3.8, "PBEsol": 4.6, "RPBE": 5.7, "spread": 1.9}}, "host_settled_by_eV": {"r²SCAN": 0.3}, "in_r²SCAN": {"start's_distance_from_the_void_Å": 1.8, "at_the_start": {"neighbours": {"Si": {"count": 7, "shortest_Å": 2.39, "mean_Å": 2.5}, "W": {"count": 3, "shortest_Å": 2.94, "mean_Å": 2.99}}, "charge_e": -1.04, "volume_Å³": 17.3, "moment_μB": 0.0, "atoms_near": "Si -1.71 1.46 0.80; Si 0.00 1.60 -1.79; Si 1.79 -0.55 1.51; Si -0.72 -2.29 0.21; Si -0.12 -1.06 -2.20; Si 2.45 0.04 -0.83; Si -1.60 -0.66 2.33; W 1.65 -2.31 -0.74; W 0.24 1.16 2.74; W -2.99 -0.61 0.18; Si 0.35 3.10 0.90"}, "host_atoms_displaced_over_1_Å_at_the_start": {"Si": 1}, "rise_in_the_cell's_pressure_on_insertion_GPa": 1.06, "estimated_change_at_a_relaxed_volume_eV": {"solution_energy": -0.06, "barrier": -0.07}, "at_the_top": {"neighbours": {"Si": {"count": 6, "shortest_Å": 2.35, "mean_Å": 2.57}, "W": {"count": 3, "shortest_Å": 2.76, "mean_Å": 2.98}}, "charge_e": -0.86, "volume_Å³": 17.7, "moment_μB": 0.0, "atoms_near": "Si 1.41 1.86 0.27; Si -1.48 -1.80 -0.49; Si -1.04 1.94 -1.04; Si 1.49 -1.67 -1.00; W -1.75 -0.51 2.07; Si 0.53 -1.98 2.00; Si -0.21 1.43 2.57; W 1.19 0.45 -2.66; Si -1.45 0.33 -2.85; Si -2.43 1.81 1.09; W -3.09 0.32 -0.88"}, "moving_most_across_the_top": "the guest", "at_the_end": {"neighbours": {"Si": {"count": 6, "shortest_Å": 2.29, "mean_Å": 2.5}, "W": {"count": 4, "shortest_Å": 2.71, "mean_Å": 3.0}}, "charge_e": -1.09, "volume_Å³": 17.6, "moment_μB": 0.0}, "jump_Å": 2.31, "neighbours_left_behind": 6, "other_atoms_that_moved_over_1_Å": [], "band": [[0.0, 0.0], [0.0, 0.03], [0.1, 0.32], [0.8, 1.05], [1.8, 0.92], [2.3, 1.17], [2.3, 1.08]], "band's_warnings": ["neb_end_point"], "other_bands'_tops_eV": ["1.73", "1.73", "1.42 (to no well)", "2.27 (unfinished)", "2.30 (unfinished)"], "moved_with_spin": false, "rise_in_the_cell's_pressure_from_start_to_top_GPa": 0.65}}, {"cell": 2, "solution_energy_eV": {"r²SCAN": -1.19, "PBEsol": -1.52, "RPBE": -1.12}, "barrier_eV": {"PBEsol": 1.26, "RPBE": 1.18}, "top_over_the_element_eV": {"PBEsol": -0.26}, "end_over_start_eV": {"RPBE": 1.02}, "log10_of_the_hop's_rate_per_s": {"100 °C": {"r²SCAN": -4.0, "PBEsol": -4.1, "RPBE": -3.1, "spread": 1.0}, "400 °C": {"r²SCAN": 3.8, "PBEsol": 3.7, "RPBE": 4.3, "spread": 0.6}}, "host_settled_in_another_run_by_eV": {"r²SCAN": 0.26}, "in_r²SCAN": {"start's_distance_from_the_void_Å": 0.6, "at_the_start": {"neighbours": {"Si": {"count": 7, "shortest_Å": 2.4, "mean_Å": 2.61}, "W": {"count": 4, "shortest_Å": 2.87, "mean_Å": 3.02}}, "charge_e": -0.6, "volume_Å³": 16.7, "moment_μB": 0.0, "atoms_near": "Si -2.40 0.04 0.12; Si 0.42 -0.40 -2.40; Si 2.30 -1.17 0.27; Si 0.59 -2.39 -0.95; Si 0.51 1.96 1.76; Si 0.53 2.18 -1.49; Si -1.27 -1.83 1.68; W 1.31 -0.58 2.49; W 2.58 1.42 0.26; W -1.49 0.53 2.60; W -1.73 0.92 -2.53; Si -2.17 2.46 1.18"}, "host_atoms_displaced_over_1_Å_at_the_start": {"Si": 2}, "rise_in_the_cell's_pressure_on_insertion_GPa": -0.22, "estimated_change_at_a_relaxed_volume_eV": {"solution_energy": 0.01, "barrier": -0.01}, "at_the_top": {"neighbours": {"Si": {"count": 4, "shortest_Å": 2.38, "mean_Å": 2.5}, "W": {"count": 4, "shortest_Å": 2.73, "mean_Å": 2.83}}, "charge_e": -0.75, "volume_Å³": 17.9, "moment_μB": 0.0}, "moving_most_across_the_top": "Si, 2.5 Å from the guest", "at_the_end": {"neighbours": {"Si": {"count": 5, "shortest_Å": 2.35, "mean_Å": 2.53}, "W": {"count": 4, "shortest_Å": 2.8, "mean_Å": 2.9}}, "charge_e": -0.84, "volume_Å³": 17.7, "moment_μB": 0.0}, "jump_Å": 2.34, "neighbours_left_behind": 6, "other_atoms_that_moved_over_1_Å": ["Si 2.6", "Si 1.9", "Si 1.3", "Si 1.0"], "band": [[0.0, 0.0], [0.7, 0.27], [1.4, 0.68], [1.5, 1.18], [1.9, 1.3], [2.2, 1.17], [2.3, 1.06]], "other_bands'_tops_eV": ["1.54", "1.76", "1.79", "1.79 (unfinished)", "2.03 (unfinished)", "1.86 (unfinished)"], "moved_with_spin": false, "rise_in_the_cell's_pressure_from_start_to_top_GPa": 0.23}}, {"cell": 2, "took_the_site_of_a_host_atom": "Si", "solution_energy_eV": {"r²SCAN": -1.71, "PBEsol": -1.93, "RPBE": -1.65}, "barrier_eV": {"r²SCAN": 1.45, "PBEsol": 1.77, "RPBE": 1.48}, "top_over_the_element_eV": {"r²SCAN": -0.27, "PBEsol": -0.16, "RPBE": -0.17}, "end_over_start_eV": {"r²SCAN": 0.75, "PBEsol": 1.2, "RPBE": 0.96}, "log10_of_the_hop's_rate_per_s": {"100 °C": {"r²SCAN": -6.6, "PBEsol": -11.0, "RPBE": -7.1, "spread": 4.4}, "400 °C": {"r²SCAN": 2.3, "PBEsol": -0.1, "RPBE": 2.1, "spread": 2.4}}, "in_r²SCAN": {"start's_distance_from_the_void_Å": 2.2, "at_the_start": {"neighbours": {"Si": {"count": 7, "shortest_Å": 2.4, "mean_Å": 2.59}, "W": {"count": 2, "shortest_Å": 2.93, "mean_Å": 2.99}}, "charge_e": -0.69, "volume_Å³": 17.7, "moment_μB": 0.0, "atoms_near": "Si 1.47 -1.85 -0.45; Si -2.41 0.60 0.20; Si -0.71 2.21 1.02; Si 0.08 -0.25 2.53; Si -0.97 -2.35 0.27; Si 2.42 -0.19 1.40; Si 1.30 1.91 -1.62; W 1.72 2.25 0.77; W -2.27 -1.21 -1.62; Si -1.30 0.79 -2.70; Si -0.22 -2.48 -2.32; Si 3.25 0.64 -0.85"}, "host_atoms_displaced_over_1_Å_at_the_start": {"Si": 2}, "rise_in_the_cell's_pressure_on_insertion_GPa": 0.74, "estimated_change_at_a_relaxed_volume_eV": {"solution_energy": -0.02, "barrier": -0.08}, "at_the_top": {"neighbours": {"Si": {"count": 5, "shortest_Å": 2.34, "mean_Å": 2.41}, "W": {"count": 3, "shortest_Å": 2.85, "mean_Å": 3.16}}, "charge_e": -0.79, "volume_Å³": 18.7, "moment_μB": 0.0, "atoms_near": "Si -1.89 -0.95 0.99; Si -0.99 -0.56 -2.07; Si 2.11 0.75 -0.80; Si -0.22 1.06 2.19; Si -1.88 1.72 0.14; W 2.15 0.75 1.71; Si -0.10 2.89 -1.29; W 0.83 1.31 -2.90; W -1.92 -2.57 -0.91; W -2.09 1.60 -2.41"}, "moving_most_across_the_top": "the guest", "at_the_end": {"neighbours": {"Si": {"count": 6, "shortest_Å": 2.4, "mean_Å": 2.45}, "W": {"count": 4, "shortest_Å": 2.9, "mean_Å": 3.02}}, "charge_e": -0.95, "volume_Å³": 18.1, "moment_μB": 0.0}, "jump_Å": 2.4, "neighbours_left_behind": 5, "other_atoms_that_moved_over_1_Å": [], "band": [[0.0, 0.0], [0.1, 0.02], [0.2, 0.15], [0.2, 0.23], [0.2, 0.0], [0.6, 0.2], [1.2, 1.21], [1.6, 1.51], [2.0, 1.24], [2.3, 0.91], [2.4, 0.87]], "band's_warnings": ["neb_end_point"], "other_bands'_tops_eV": ["1.79", "1.85 (unfinished)", "1.88 (unfinished)", "1.98 (unfinished)", "2.30 (unfinished)", "2.56 (unfinished)"], "moved_with_spin": false, "rise_in_the_cell's_pressure_from_start_to_top_GPa": 1.07}}, {"cell": 3, "solution_energy_eV": {"PBEsol": -1.63, "RPBE": -1.4}, "barrier_eV": {"r²SCAN": 0.72, "PBEsol": 0.97, "RPBE": 0.65}, "top_over_the_element_eV": {"PBEsol": -0.66, "RPBE": -0.75}, "end_over_start_eV": {"r²SCAN": 0.32, "PBEsol": 0.5, "RPBE": 0.25}, "log10_of_the_hop's_rate_per_s": {"100 °C": {"r²SCAN": 3.2, "PBEsol": -0.2, "RPBE": 4.2, "spread": 4.4}, "400 °C": {"r²SCAN": 7.8, "PBEsol": 5.9, "RPBE": 8.3, "spread": 2.4}}, "in_r²SCAN": {"start's_distance_from_the_void_Å": 1.1, "at_the_start": {"neighbours": {"Si": {"count": 6, "shortest_Å": 2.37, "mean_Å": 2.46}, "W": {"count": 3, "shortest_Å": 2.96, "mean_Å": 3.07}}, "charge_e": -0.93, "volume_Å³": 17.5, "moment_μB": 0.0}, "host_atoms_displaced_over_1_Å_at_the_start": {"Si": 3, "W": 2}, "rise_in_the_cell's_pressure_on_insertion_GPa": 1.45, "estimated_change_at_a_relaxed_volume_eV": {"solution_energy": -0.06, "barrier": -0.11}, "at_the_top": {"neighbours": {"Si": {"count": 5, "shortest_Å": 2.38, "mean_Å": 2.57}, "W": {"count": 4, "shortest_Å": 2.96, "mean_Å": 3.1}}, "charge_e": -0.51, "volume_Å³": 17.0, "moment_μB": 0.0, "atoms_near": "Si -1.38 0.42 1.90; Si 1.68 -0.03 -1.70; Si -1.90 -1.50 0.39; Si 0.94 -1.67 1.97; Si 1.27 2.49 -0.61; W 0.38 2.33 1.78; Si -1.94 1.72 -1.56; W 0.05 -3.04 0.12; W -0.37 0.08 -3.08; Si 0.75 -2.14 -2.15; Si -2.70 -0.52 -1.62; Si 1.94 0.41 2.58; W 3.17 0.89 0.13; Si -1.97 2.65 0.83; W 2.83 -1.92 -0.67"}, "moving_most_across_the_top": "the guest", "at_the_end": {"neighbours": {"Si": {"count": 5, "shortest_Å": 2.31, "mean_Å": 2.44}, "W": {"count": 5, "shortest_Å": 2.92, "mean_Å": 2.99}}, "charge_e": -0.92, "volume_Å³": 17.5, "moment_μB": 0.0}, "jump_Å": 1.94, "neighbours_left_behind": 3, "other_atoms_that_moved_over_1_Å": ["Si 1.8", "Si 1.6", "W 1.1"], "band": [[0.0, 0.0], [0.2, 0.09], [0.2, 0.57], [0.2, 0.5], [0.3, 0.27], [0.4, 0.41], [0.3, 0.33], [0.3, 0.3], [0.8, 0.67], [1.7, 0.43], [1.9, 0.24]], "other_bands'_tops_eV": ["0.73", "1.75", "1.00 (to no well)", "1.75 (unfinished)", "2.06 (unfinished)"], "moved_with_spin": false, "rise_in_the_cell's_pressure_from_start_to_top_GPa": 1.02}}, {"cell": 3, "doubts": ["Some of these results are doubtful; see the notes after them."], "solution_energy_eV": {"r²SCAN": -0.64, "PBEsol": -0.89, "RPBE": -0.64}, "barrier_eV": {"r²SCAN": 0.43, "PBEsol": 0.25, "RPBE": 0.21}, "top_over_the_element_eV": {"r²SCAN": -0.21, "PBEsol": -0.64, "RPBE": -0.43}, "end_over_start_eV": {"r²SCAN": 0.22, "PBEsol": 0.08, "RPBE": 0.05}, "log10_of_the_hop's_rate_per_s": {"100 °C": {"r²SCAN": 7.1, "PBEsol": 9.6, "RPBE": 10.0, "spread": 2.9}, "400 °C": {"r²SCAN": 9.9, "PBEsol": 11.3, "RPBE": 11.5, "spread": 1.6}}, "in_r²SCAN": {"start's_distance_from_the_void_Å": 0.4, "at_the_start": {"neighbours": {"Si": {"count": 5, "shortest_Å": 2.35, "mean_Å": 2.45}, "W": {"count": 5, "shortest_Å": 2.75, "mean_Å": 2.91}}, "charge_e": -0.86, "volume_Å³": 16.2, "moment_μB": 0.0, "atoms_near": "Si 0.26 0.20 -2.33; Si 1.06 -1.99 0.74; Si 1.95 1.41 0.13; Si -0.69 0.54 2.31; Si -2.50 -0.76 -0.23; W -0.73 -2.27 -1.37; W 0.06 2.68 1.08; W -1.62 1.84 -1.52; W -1.38 -1.92 1.70; W 2.78 -0.31 -1.35; Si 1.71 1.05 2.52; Si 0.66 2.95 -1.35; Si 1.72 -2.38 -1.87"}, "host_atoms_displaced_over_1_Å_at_the_start": {}, "rise_in_the_cell's_pressure_on_insertion_GPa": 1.14, "estimated_change_at_a_relaxed_volume_eV": {"solution_energy": -0.04, "barrier": -0.01}, "at_the_top": {"neighbours": {"Si": {"count": 5, "shortest_Å": 2.51, "mean_Å": 2.57}, "W": {"count": 4, "shortest_Å": 2.86, "mean_Å": 2.92}}, "charge_e": -0.59, "volume_Å³": 16.5, "moment_μB": 0.0, "atoms_near": "Si 0.54 -0.72 -2.35; Si 2.54 0.04 0.00; Si 1.23 -2.22 -0.24; Si 0.41 2.51 -0.34; Si -0.76 -1.85 1.79; W -2.60 -0.15 1.20; W -1.94 -0.69 -2.01; W 1.67 1.38 -2.00; W -0.23 0.45 2.95; Si -1.74 -2.52 -0.23; Si -2.67 1.38 -0.73; Si -0.91 1.71 -2.59; Si -1.72 2.20 1.68; Si 2.22 0.48 2.34; Si 0.65 2.70 2.02"}, "moving_most_across_the_top": "Si, 2.7 Å from the guest", "at_the_end": {"neighbours": {"Si": {"count": 5, "shortest_Å": 2.5, "mean_Å": 2.61}, "W": {"count": 4, "shortest_Å": 2.84, "mean_Å": 2.92}}, "charge_e": -0.57, "volume_Å³": 16.7, "moment_μB": 0.0}, "jump_Å": 2.09, "neighbours_left_behind": 6, "other_atoms_that_moved_over_1_Å": ["Si 2.9", "Si 2.1", "Si 1.1"], "band": [[0.0, 0.0], [0.1, 0.23], [0.1, 0.26], [0.1, 0.01], [0.6, 0.2], [1.1, 0.37], [1.7, 0.26], [1.8, 0.3], [1.9, 0.3], [2.1, 0.51], [2.1, 0.25]], "other_bands'_tops_eV": ["1.14 (unfinished)", "1.22 (unfinished)", "1.65 (unfinished)", "1.80 (unfinished)"], "moved_with_spin": false, "rise_in_the_cell's_pressure_from_start_to_top_GPa": 0.16}, "notes_on_the_results": {"doubts": ["The motion across the top is chiefly that of other atoms, so the barrier of the hopping atom's own step may differ."]}}], "run_times": ["a search for paths on the learned potential PET-MAD-S 1.6 (109 atoms): 2,158 s on 16 vCPUs (Intel Xeon).", "r²SCAN relaxations and elastic bands in our DFT code, for a guest in a void, 24 runs (109 atoms): 26 to 117 s each on one H100.", "searches for saddles and their ends with a learned potential, and not DFT, 10 runs (109 atoms): 42 to 143 s each on one shared H100.", "a search for paths on the learned potential PET-MAD-S 1.6, 7 runs (109 atoms): 1,637 to 2,256 s each on 4 vCPUs (AMD EPYC).", "searches for lower electronic states, and single points in r²SCAN, PBEsol and RPBE, in our DFT code, 10 runs (108 to 109 atoms): 27 to 80 s each on one H100.", "r²SCAN relaxation of an element's crystal in our DFT code (1 atoms): 9 s on 8 vCPUs (AMD EPYC).", "PBEsol relaxation of an element's crystal in our DFT code (1 atoms): 9 s on 8 vCPUs (AMD EPYC).", "RPBE relaxation of an element's crystal in our DFT code (1 atoms): 8 s on 8 vCPUs (AMD EPYC).", "searches for lower electronic states, and single points in r²SCAN, PBEsol and RPBE, in our DFT code, 2 runs (108 atoms): 21 to 27 s each on one H200."]}